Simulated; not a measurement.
{"formula": "La5AsTe4", "space_group": "I4/mmm", "property": "electric field gradients and quadrupole couplings", "method": {"name": "r²SCAN+rVV10", "program": "dft", "known_error": "In our tests on 74 crystals, 83 quadrupole couplings of various elements lay typically 10% from the measured ones, and within 25% four times in five, though small ones can be far off."}, "notes": ["The gradients are for atoms at rest. Vzz is the tensor's principal value of largest size. A coupling is the size of eQVzz/h, for the isotope's tabulated quadrupole moment Q (Stone, IAEA, INDC(NDS)-0833, 2021). A site's number counts its element's sites in the structure's order.", "Spin–orbit coupling is left out, which can move the gradients at and beside Te. In our tests it moved some heavy elements' by next to nothing, and Bi's in Bi₂Se₃ by over half."], "values": {"sites": {"La1": {"Vzz_1e21_V_per_m2": 3.82, "asymmetry": 0.0, "isotope": "139La", "quadrupole_coupling_size_MHz": 19.0, "highest_NQR_line_MHz": 4.08}, "La2": {"Vzz_1e21_V_per_m2": 2.65, "asymmetry": 0.0, "isotope": "139La", "quadrupole_coupling_size_MHz": 13.2, "highest_NQR_line_MHz": 2.83}, "La3": {"Vzz_1e21_V_per_m2": -2.17, "asymmetry": 0.0, "isotope": "139La", "quadrupole_coupling_size_MHz": 10.8, "highest_NQR_line_MHz": 2.31}, "As": {"Vzz_1e21_V_per_m2": -4.91, "asymmetry": 0.0, "Vzz_axis": "along c (towards a neighbouring La)", "isotope": "75As", "quadrupole_coupling_size_MHz": 36.9, "highest_NQR_line_MHz": 18.5}, "Te1": {"Vzz_1e21_V_per_m2": 1.73, "asymmetry": 0.0}, "Te2": {"Vzz_1e21_V_per_m2": 2.39, "asymmetry": 0.0}}}, "structure": {"cell": {"a": 4.52, "c": 32.171}, "sites": [["La", "2a", 0, 0, 0], ["La", "4e", 0, 0, 0.2034], ["La", "4e", 0, 0, 0.4073], ["As", "2b", 0, 0, 0.5], ["Te", "4e", 0, 0, 0.101], ["Te", "4e", 0, 0, 0.3042]], "relaxed_in": "r²SCAN+rVV10", "starting_structure": "a calculated one from the Alexandria database"}, "ground_state": {"method": "r²SCAN+rVV10", "program": "dft", "energy_above_hull_meV_per_atom": 22, "magnetic_order": "none"}, "notes_on_the_results": {"notes": ["By Löwdin's projections, As's p orbital along the axis of Vzz holds 1.32 electrons, and the two across it 1.32 each on average. These counts move charge from anions to cations, so they compare only between sites with like neighbours, and to about 0.03 electron. In our tests an imbalance of under 0.2 electron followed the gradient poorly.", "At La1, La2, La3, Te1 and Te2, a coarser mesh of k-points may change the gradient by up to a quarter, or by 0.04 × 10²¹ V/m² where it is small."]}, "run_times": {"this_property": ["r²SCAN+rVV10 single point with electric field gradients, 2 runs (10 atoms): 16 s (675 k-points) and 27 s (1,323 k-points) on 16 vCPUs (AMD EPYC).", "r²SCAN+rVV10 single point (10 atoms, 256 k-points): 64 s on 4 vCPUs (AMD EPYC).", "Together these used 16 vCPU-minutes."]}}